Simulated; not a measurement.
{"formula": "Sr2UNpN6", "space_group": "C2/m", "property": "Mössbauer parameters", "of": {"nucleus": "237Np"}, "method": {"name": "r²SCAN", "program": "dft", "known_error": "In our tests its isomer shifts missed 6 measured ones by 6 mm/s on average, of a range of 92."}, "notes": ["The parameters are for atoms at rest. They are calculated with harder PAW data than usual. Velocities are for the γ ray of 59.54 keV. The coupling is eQVzz, for the ground level's tabulated quadrupole moment Q of +3886 mb (Stone, IAEA, INDC(NDS)-0833, 2021).", "The isomer shift is against NpAl₂, from the density at the nucleus by a straight line that is fitted to the measured shifts of 6 sites. So few sites, of which only one is in a metal, make the known error itself unsure. The one of Np(VI) was missed by 16 mm/s when it was left out of the fit. We haven't compared this nucleus's calculated couplings with measured ones.", "Spin–orbit coupling is left out, which can move the gradients at and beside U and Np. In our tests it moved some heavy elements' by next to nothing, and Bi's in Bi₂Se₃ by over half.", "The remaining notes are on the crystal's structure and ground state.", "In our tests against measurement, r²SCAN bound U₂N₃ too strongly, by 0.12 to 0.15 eV per atom, though it had UN's formation energy right.", "DFT can miss strong correlation in the 5f bands of uranium and neptunium, so the real states at the Fermi level may be quite different."], "caution": "The crystal's structure or ground state is in some doubt; see the notes after the results.", "values": {"sites": {"Np": {"isomer_shift_mm_per_s": -74, "quadrupole_coupling_mm_per_s": null}}}, "structure": {"cell": {"a": 10.24, "b": 5.949, "c": 6, "beta": 124.78}, "sites": [["Sr", "4i", 0.2515, 0, 0.7547], ["U", "2a", 0, 0, 0], ["Np", "2d", 0, 0.5, 0.5], ["N", "4i", 0.2745, 0, 0.3281], ["N", "8j", 0.0285, 0.2435, 0.7857]], "relaxed_in": "r²SCAN", "starting_structure": "a calculated one from the Alexandria database"}, "ground_state": {"method": "r²SCAN", "program": "dft", "energy_above_hull_meV_per_atom": 77, "magnetic_order": "none"}, "notes_on_the_results": {"notes": ["At Np the calculation gives a quadrupole coupling eQVzz of +152.72 mm/s, from Vzz = +78.0 towards a neighbouring N and η = 0.05, with Vzz in 10²¹ V/m².", "No quadrupole coupling is given as a value, since the f shell may be partly filled, and this calculation can't be relied on for which of its orbitals are filled.", "The remaining notes are on the crystal's structure and ground state.", "The crystal's relaxation began in space group P2_1/c with 20 atoms in the primitive cell, and ended within 0.03 Å of the higher symmetry of space group C2/m.", "Started from a learned potential's guess instead, DFT relaxes the crystal into another form, with space group P2_1/c and 15.23 Å³ per atom, which is 4 meV per atom lower.", "Spin–orbit coupling takes the ground state's density of states at the Fermi level from 0.47 to 0.36 per eV per atom."]}, "run_times": {"this_property": ["r²SCAN single point with electric field gradients, 2 runs (10 atoms, 800 eV cutoff): 95 s (14×14×14 k-mesh) and 2.6 min (11×11×11 k-mesh) on 16 vCPUs."]}}